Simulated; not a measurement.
{"formula": "Ca4CuZn", "space_group": "P4/mmm", "property": "Bader charges", "method": {"name": "r²SCAN, with Bader's analysis of the density", "program": "our DFT code", "known_error": "In our tests on over 100 crystals, our DFT code's and VASP's mean charges of an element differed by 0.01 e in the median, and by about 0.3 e at most, in perchlorates, where our DFT code's match a calculation with all the electrons."}, "notes": ["A Bader charge is not an oxidation state: in a salt it's usually smaller, and in an alloy it also counts how the atoms share the space.", "Our own script averages the atoms' charges, and gives any maximum of the density on a bond between two like atoms of a non-metal or metalloid to those atoms.", "Electrons between the atoms, as in an electride, count as an atom's unless the density has a maximum there."], "caution": "The crystal's structure or ground state is in some doubt; see the notes after the results.", "structure": {"cell": {"a": 3.653, "c": 13.214}, "sites": [["Ca", "2g", 0, 0, 0.3646], ["Ca", "2h", 0.5, 0.5, 0.1283], ["Cu", "1a", 0, 0, 0], ["Zn", "1d", 0.5, 0.5, 0.5]], "relaxed_in": "r²SCAN", "starting_structure": "a calculated one from the Alexandria database"}, "values": {"mean_charges_e": {"Ca": 1.13, "Cu": -2.15, "Zn": -2.39}, "mean_basin_volumes_Å3": {"Ca": 19.8, "Cu": 44.9, "Zn": 52.2}}, "ground_state": {"method": "r²SCAN", "program": "our DFT code", "energy_above_hull_meV_per_atom": 40, "magnetic_order": "ferromagnetic", "kind_of_order_is_decided_in_this_method": false}, "notes_on_the_results": {"notes": ["The remaining notes are on the crystal's structure and ground state.", "The magnetic order is undecided, since no order with opposed spins was tried. DFT often gives a metal weak moments that the real one lacks, so this one's may not be real."]}, "run_times": {"this_property": ["Our DFT code, r²SCAN single point with Bader charges (6 atoms, 484 k-points, spin-polarised): 56 s on 4 vCPUs (AMD EPYC)."]}}